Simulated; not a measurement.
{"step": "NbH3Cp2* → NbH3(cyclo[CCHCHCHCH])(Cp)* + H*", "abbreviations": {"Cp": "cyclopentadienyl, C5H5"}, "face": "NbSi₂(10-12)", "about": "Part of a network of reactions for the thermal atomic layer deposition of NbSi2 on itself. The slab was cut from the crystal at rev-vdW-DF2's lattice (a = 4.810, c = 6.607 Å), and is 7.6 Å thick, with its lowest 52% of atoms held and Si outermost. In rev-vdW-DF2 it had the lowest surface energy, by only 1 to 3%, of 24 endings of 6 low-index faces that aren't polar, each in its smallest cell, at chemical potentials midway between those of the film's equilibria with its two neighbouring solids. In rev-vdW-DF2's tests of this slab with Cl, CO and an adatom, a finer k-mesh than the energies' moved an energy of adsorption by up to 0.006 eV (0.5%), a wider cell (where the site was the same) by 0.01 eV (1.0%), and more held layers by 0.03 eV (2.5%), where the percentages are of those energies' mean size.", "method": "Plane-wave PAW DFT in our DFT code. rev-vdW-DF2 made the structures and vibrations, from starts that learned potentials proposed, and r²SCAN+rVV10, optB88-vdW and RPBE are single points on those structures. optB88-vdW is close kin to rev-vdW-DF2, so their agreement shows little, and RPBE has no dispersion, so it binds large fragments too weakly. A star marks what is adsorbed. Each fragment is alone in its cell on a clean face, where a film that grows is crowded and rough. Energies are electronic, with no zero-point energy unless they say so. The slab is Nb36Si80, with its lowest 60 atoms held, in a cell of 2.05 nm² by 25 Å, with a dipole correction. Its k-mesh is 2×2 shifted for structures and 2×2 shifted for energies, which are extrapolated from a Gaussian smearing of 0.2 eV. Each energy had a search for lower electronic states. rev-vdW-DF2's also tested for a magnet, and the other methods have spin only where it found one. Wavenumbers are with the slab held still, so by the reduced mass the stretch of a bond to one of its atoms is too low, by up to about half where that atom is much the lighter. Reactants and products are each at their lowest found, and apart, from runs that aren't among those timed here. Free molecules and solids were relaxed in rev-vdW-DF2 too, in cells and meshes of their own, and each method has one cutoff for them and the slab. Atoms count as bonded within 1.22 times the sum of their covalent radii plus 0.1 Å, and hollows of different stacking aren't told apart.", "search": "The learned potential PET-MAD began 18 scans and 40 guesses with the bonds half made, and refined the lowest, which it also tried at 24 other places. Another learned potential climbed from 32 copies of the lowest tops. A second search began from a low pose of NbH3Cp2* that DFT had relaxed, and DFT also tried pulling that apart. DFT tried 5 of the lowest paths, and a lower one may exist. Moves between sites and conformers are taken to be faster than the step. One calculator jumped between all these structures, which is the likely cause of any warning on its trajectory's energy.", "known_errors": ["Against 15 barriers of small molecules on Ru, Rh, Ir and NiAl, derived from measurements (three are those of functionals that match molecular beams, one of them RPBE), the mean absolute error was 0.41 eV (46% of the mean size) in rev-vdW-DF2, 0.50 (55%) in r²SCAN+rVV10, 0.35 (39%) in optB88-vdW and 0.16 (18%) in RPBE. On average rev-vdW-DF2 put the 7 from the gas 0.56 eV (77%) too low, the 5 splittings on the surface 0.29 eV (31%) too low and the 3 recombinations 0.28 eV (22%) too high. In rev-vdW-DF2, 29 differences between them of over 0.2 eV (0.87 on average) were 58% off, and 86% had the right sign. So rev-vdW-DF2 missed our pass mark (0.2 eV and 25%, with differences under 50% off and 85% right in sign). RPBE met it. Trends between faces are barely tested. No measured case had a halogen, a precursor or a large ligand, or was on Mo or a silicide.", "In all 26 whole reactions that were checked against tabulated enthalpies (of metal halides, carbonyls and RuO₄), all four methods put the way from the gaseous precursor to the film too far uphill, by a mean 1.6 to 1.9 eV a molecule (47% to 57% of the mean size). Their spread doesn't show this error, and how it's shared among the steps is unknown.", "A random 162 steps were searched again on PET-MAD alone, about three times as hard and from another seed. In rev-vdW-DF2 its top was over 0.1 eV lower (about 14% of a typical barrier) in 24, and that much higher in 11. Only 10 of the lower ones were converged saddles that lead to the products, and those were at most 0.5 eV lower.", "As a test of the program alone, VASP made r²SCAN+rVV10 single points on the same structures for 1099 steps of smaller fragments without spin. Its barriers differed from our DFT code's by a mean 0.004 eV (0.6% of their mean size), and by at most 0.03."], "outcome": "The top is a saddle that was converged on DFT's forces, with a negative curvature along its mode. DFT relaxations from its two sides gave the structures before and after it. Those could stop at 0.05 eV/Å, so either may be a shelf and no true minimum.", "top_above_the_reactants_eV": {"rev-vdW-DF2": 0.33, "r²SCAN+rVV10": 0.46, "optB88-vdW": 0.48, "RPBE": 0.83, "range": "0.50 eV, 95% of their mean size (0.15 eV without RPBE)"}, "top_above_the_free_molecule_eV": {"rev-vdW-DF2": -1.18, "r²SCAN+rVV10": -1.18, "optB88-vdW": -1.06, "RPBE": 0.67, "range": "1.85 eV, 181% of their mean size (0.12 eV without RPBE)", "signs": "differ, but only by RPBE's"}, "reaction_energy_eV": {"rev-vdW-DF2": -0.82, "r²SCAN+rVV10": -0.92, "optB88-vdW": -0.66, "RPBE": -0.31, "range": "0.61 eV, 90% of their mean size (0.26 eV without RPBE)", "signs": "agree"}, "rates": {"about": "By transition-state theory, at kT/h over the highest in free energy of the top and the two sides, with no tunnelling, diffusion or count of equivalent paths. Where two fragments meet, a constant is per site, and is to be multiplied by both coverages. The adsorbate's atoms vibrate harmonically on a rigid slab, with imaginary modes and those under 50 cm⁻¹ raised to that, which understates the entropy of what is loosely bound.", "°C": [200, 300, 400], "forward": {"rev-vdW-DF2_zero_point_change_to_the_top_eV": -0.2, "rev-vdW-DF2_prefactor_over_the_top_at_300_°C_per_s": "2.7e+12", "log10_rate_constant_per_s": {"rev-vdW-DF2": [11.1, 11.4, 11.6], "r²SCAN+rVV10": [9.6, 10.2, 10.5], "optB88-vdW": [9.4, 10.0, 10.4], "RPBE": [5.7, 7.0, 7.8], "range": [5.4, 4.4, 3.8], "range_without_RPBE": [1.7, 1.4, 1.2]}}, "backward": {"rev-vdW-DF2_zero_point_change_to_the_top_eV": -0.03, "rev-vdW-DF2_prefactor_over_the_top_at_300_°C_per_s": "1.4e+13", "log10_rate_constant_per_s": {"rev-vdW-DF2": [1.2, 3.3, 4.8], "r²SCAN+rVV10": [-1.3, 1.3, 3.1], "optB88-vdW": [1.2, 3.4, 4.9], "RPBE": [1.3, 3.4, 4.9], "range": [2.6, 2.1, 1.8], "range_without_RPBE": [2.5, 2.1, 1.8]}}, "from_the_gas": {"about": "Of an ideal gas that is trapped at every collision, and then either leaves or takes this step, on 15 sites a nm².", "collisions_per_site_and_s_at_10_Pa": [5400.0, 4900.0, 4500.0], "log10_chance_per_collision": {"rev-vdW-DF2": [0.0, 0.0, 0.0], "r²SCAN+rVV10": [0.0, 0.0, 0.0], "optB88-vdW": [0.0, 0.0, 0.0], "RPBE": [-10.7, -9.7, -8.9], "range": [10.7, 9.7, 8.9], "range_without_RPBE": [0.0, 0.0, 0.0]}}}, "in_rev-vdW-DF2": {"apart": {"NbH3Cp2*": "H to 1 Si; H to 1 Nb", "NbH3(cyclo[CCHCHCHCH])(Cp)*": "Nb to 2 Nb and 1 Si; C to 1 Nb and 1 Si; H to 2 Nb; H to 1 Nb (×2)", "H*": "H to 1 Nb and 1 Si"}, "along_the_path": {"before": {"eV_against_the_top_on_the_structures_mesh": -0.04, "parting_C2–H3_Å": 1.22, "bonded": "Nb to 2 Nb and 3 Si; C to 1 Nb; H to 1 Nb (×2); C to 1 Si; H to 1 Si (×2)"}, "top": {"eV_against_the_top_on_the_structures_mesh": 0.0, "parting_C2–H3_Å": 1.44, "bonded": "Nb to 2 Nb and 3 Si; C to 1 Nb; H to 1 Nb (×2); C to 1 Si; H to 1 Si (×2)"}, "after": {"eV_against_the_top_on_the_structures_mesh": -0.43, "parting_C2–H3_Å": 2.37, "bonded": "Nb to 2 Nb and 3 Si; C to 1 Nb; H to 2 Nb; C to 1 Si; H to 1 Nb; H to 1 Si (×2)"}}, "at_the_top": {"bonds_to_the_slab_Å": {"Nb1–Si(s)": [2.93, 2.98, 3.03], "Nb1–Nb(s)": [3.03, 3.1], "C2–Nb(s)": [2.46], "H3–Nb(s)": [1.91], "C4–Si(s)": [2.01], "H22–Nb(s)": [1.91], "H23–Si(s)": [1.64], "H24–Si(s)": [1.7]}, "own_bonds_Å": {"Nb1–C2": 2.35, "C2–C4": 1.51, "C4–C6": 1.45, "C6–C8": 1.39, "C2–C10": 1.44, "C8–C10": 1.41, "Nb1–C12": 2.4, "Nb1–C14": 2.42, "C12–C14": 1.43, "Nb1–C16": 2.44, "C14–C16": 1.43, "Nb1–C18": 2.43, "C16–C18": 1.42, "Nb1–C20": 2.4, "C12–C20": 1.43, "C18–C20": 1.42, "Nb1–H22": 1.86, "Nb1–H23": 1.98, "Nb1–H24": 1.93}, "bader_charge_e": -1.28, "bader_charges_e": {"Nb1": 1.46, "C2": -0.44, "C4": -0.5, "C6": -0.04, "C8": -0.04, "C10": -0.04, "C12": -0.14, "C14": -0.14, "C16": -0.11, "C18": -0.12, "C20": -0.14}, "work_function_eV": {"clean": 4.98, "with_it": 4.08}, "d_band_centre_of_the_bonded_atoms_when_clean_eV": 0.62, "largest_move_of_a_slab_atom_Å": 0.21, "wavenumbers_cm-1": "801i 51 67 67 90 120 125 141 147 200 232 249 294 326 334 340 485 549 588 593 619 691 735 745 763 799 803 814 819 821 823 826 835 846 886 892 906 910 966 998 1002 1029 1050 1054 1061 1070 1089 1110 1142 1160 1221 1249 1260 1297 1347 1359 1378 1393 1417 1419 1424 1448 1527 2921 3092 3106 3123 3137 3138 3149 3151 3159", "structure_Å": "Nb1 0.00 0.00 1.54; C2 -0.43 2.28 1.15; H3 -1.20 2.48 -0.04; C4 0.61 3.34 1.42; H5 1.65 3.01 1.59; C6 0.07 4.22 2.43; H7 0.60 5.08 2.85; C8 -1.21 3.80 2.76; H9 -1.88 4.28 3.48; C10 -1.53 2.66 1.99; H11 -2.52 2.21 1.95; C12 -1.26 -0.29 3.56; H13 -2.31 0.00 3.62; C14 -0.78 -1.58 3.20; H15 -1.38 -2.45 2.95; C16 0.64 -1.56 3.30; H17 1.31 -2.39 3.10; C18 1.03 -0.25 3.72; H19 2.05 0.08 3.89; C20 -0.14 0.53 3.88; H21 -0.17 1.57 4.18; H22 1.39 -1.16 1.12; H23 -1.95 0.18 1.23; H24 1.72 0.87 1.62; Nb(s) -0.02 1.44 -1.12; Nb(s) 1.45 -1.47 -0.77; Si(s) -2.27 0.26 -0.37; Si(s) 2.35 0.90 0.04; Si(s) -0.92 -2.45 0.01; Si(s) 0.96 4.07 -0.42"}}, "notes": ["Whatever has over nine atoms other than H is in a wider cell than the rest. Each energy is taken against its own cell's clean slab.", "No barrier was sought between the gas and its adsorbed state."], "run_times": ["a search for a fragment's poses with the learned potential PET-MAD (140 atoms): 2,262 s on 16 vCPUs (AMD EPYC).", "a search for a step's saddles with the learned potential PET-MAD, 2 runs (140 atoms): 1,512 to 3,174 s each on 16 vCPUs (AMD EPYC, Intel Xeon).", "rev-vdW-DF2 search for a saddle and its ends in our DFT code, with the learned potential PET-MAD choosing the steps, 4 runs (140 atoms): 1,055 to 3,940 s each on 16 vCPUs (AMD EPYC, Intel Xeon).", "rev-vdW-DF2 relaxation of a slab in our DFT code (116 atoms): 73 s on 16 vCPUs (AMD EPYC).", "rev-vdW-DF2 single point on a slab in our DFT code, with a search for lower electronic states, 3 runs (116 to 140 atoms): 48 to 345 s each on 16 vCPUs (AMD EPYC).", "r²SCAN+rVV10 single point on a slab in our DFT code, with a search for lower electronic states, 2 runs (116 to 140 atoms): 145 to 156 s each on 16 vCPUs (AMD EPYC).", "optB88-vdW single point on a slab in our DFT code, with a search for lower electronic states, 2 runs (116 to 140 atoms): 54 to 72 s each on 16 vCPUs (AMD EPYC, Intel Xeon).", "RPBE single point on a slab in our DFT code, with a search for lower electronic states, 2 runs (116 to 140 atoms): 42 to 108 s each on 16 vCPUs (AMD EPYC, Intel Xeon).", "searches for saddles and their ends with a learned potential, and not DFT (140 atoms): 16 s on one shared H100.", "rev-vdW-DF2 force constants of an adsorbate by finite differences in our DFT code, 4 runs (140 atoms): 969 to 1,291 s each on 16 vCPUs (AMD EPYC, Intel Xeon)."]}